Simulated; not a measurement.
{"formula": "Ca4Se3S", "space_group": "P4/mmm", "property": "large polarons", "method": {"name": "r²SCAN+rVV10, by Fröhlich's model and Feynman's solution of it, from the band masses, the Born charges and the vibrations at Γ, with the response to a field in r²SCAN", "program": "dft", "known_error": "In our tests on six simple semiconductors and halides, the electrons' coupling lay within 20% of the value that follows from measurements in five (listed by Devreese, arXiv:cond-mat/0004497) and was half of it in CuCl (whose measured phonon we took from memory), and holes, edges of d or f bands and compounds of Pb, Bi or Po weren't tested."}, "notes": ["Spin–orbit coupling is left out. Where an edge is made of the levels of Se, other than s levels, it can change that carrier's mass severalfold, and the other values change with the mass.", "Masses are in electron masses, at the polar phonons' energy from each band edge, and α is the Fröhlich coupling. The model leaves out short-range forces, which can trap a carrier whatever its α.", "The remaining notes are on the crystal's structure and ground state.", "The gap in r²SCAN+rVV10 is typically 20 to 30% too narrow, by our tests."], "values": {"electron_frohlich_coupling": null, "electron_polaron_binding_meV": null, "electron_polaron_mass_m_e": null, "hole_frohlich_coupling": 1.67, "hole_polaron_binding_meV": 60, "hole_polaron_mass_m_e": 0.99, "mean_longitudinal_polar_phonon_meV": 35}, "structure": {"cell": {"a": 4.139, "c": 11.698}, "sites": [["Ca", "1a", 0, 0, 0], ["Ca", "1b", 0, 0, 0.5], ["Ca", "2h", 0.5, 0.5, 0.2556], ["Se", "1c", 0.5, 0.5, 0], ["Se", "2g", 0, 0, 0.2518], ["S", "1d", 0.5, 0.5, 0.5]], "relaxed_in": "r²SCAN+rVV10", "starting_structure": "a calculated one from the Open Quantum Materials Database"}, "ground_state": {"method": "r²SCAN+rVV10", "program": "dft", "energy_above_hull_meV_per_atom": 9, "magnetic_order": "none"}, "notes_on_the_results": {"notes": ["ε∞ is 4.99 and ε₀ is 10.9, and 1/ε∞ − 1/ε₀, as a mean over directions, is 0.109. The longitudinal polar modes that screen most lie between 31 and 38 meV.", "Electrons, at Γ: the conductivity mass is 0.40, and α uses ⟨√m⟩² = 0.44. Summed over the polar modes, α is 1.42, and with a mean phonon of 35 meV the length √(ħ/2mω) is 15.6 Å. The polaron is bound by 51.4 meV, and its mass is 0.54. With the band's anisotropy, the coupling adds to the polaron's mass, to first order, as α = 1.62 would in a round band. By direction and band, the masses run from about 0.29 to 1.4 or more, so one mass stands for them only roughly. None of these numbers for the electrons counts as a value, since in r²SCAN+rVV10 another valley at M, or a flat stretch of the band, lies within 0.05 eV of their edge, and the model leaves that out.", "Holes, at Γ: the conductivity mass is 0.71, and α uses ⟨√m⟩² = 0.61, over 3 bands. Summed over the polar modes, α is 1.67, and with a mean phonon of 35 meV the length √(ħ/2mω) is 13.3 Å. The polaron is bound by 60.5 meV, and its mass is 0.99. The bands' mixing, which is left out, would make the polaron heavier. By direction and band, the masses run from about 0.21 to 1.2 or more, so one mass stands for them only roughly.", "Each band within 0.12 eV of an edge is calculated out to 0.4 Å⁻¹ from it, and interpolated smoothly between the calculated directions. The conductivity mass is from the carriers' mean squared speed in those bands, by Boltzmann's weights. Their kT is set to two fifths of the phonons' energy, so that a parabolic band's current would be carried at that energy.", "For the coupling and the range of masses, a band is taken as a parabola in each direction, which understates α and the polaron's mass where it flattens further out. Where it doesn't reach the phonons' energy, the parabola is fitted where it comes nearest to that, and is rough. In the coupling, a split-off band counts by its Boltzmann factor at 300 K, or is left out if it's over 0.04 eV away and flat in some direction. A polaron's mass is the conductivity mass times the factor that Feynman's whole solution gives for the ellipsoid that best fits its band."]}, "run_times": {"this_property": ["r²SCAN+rVV10 finite-difference Γ-point phonons with their ground state (8 atoms, 100 k-points): 29 s on 16 vCPUs (AMD EPYC).", "r²SCAN DFPT permittivity and Born charges with their ground state (8 atoms, 100 k-points, further k-points of its own for the field's response): 15 s on 16 vCPUs (AMD EPYC).", "r²SCAN+rVV10 single point with band energies, 3 runs (8 atoms, 50 k-points): from 5 s (bands at 4 k-points) to 9 s (bands at 49 k-points) on 4 vCPUs (AMD EPYC), summing to 21 s.", "Together these used 13 vCPU-minutes."]}}